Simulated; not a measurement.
{"formula": "Sr3CaO4", "space_group": "Pm-3m", "property": "infrared spectrum", "method": {"name": "r²SCAN, from the harmonic vibrations at Γ and the Born charges", "program": "dft", "known_error": "In our tests of r²SCAN on 200 measured infrared and Raman lines of 41 crystals, half of the frequencies were within 1.6% and nine in ten within 7%, soft ones worst, but no intensity was compared with a measurement."}, "notes": ["Only a few kinds of bond are examined in naming a mode's motion, so it may also stretch others.", "The lines are at their harmonic, transverse frequencies. Stability away from Γ wasn't calculated. Intensities are areas, averaged over directions and for a mole of the formula as it's written. A relative one has the largest as 100, and is null where symmetry forbids the line. Only the main shares of the kinetic energy are given.", "The remaining notes are on the crystal's structure and ground state.", "The gap in r²SCAN is typically 20 to 30% too narrow, by our tests."], "caution": "The crystal's structure or ground state is in some doubt; see the notes after the results.", "values": {"infrared_active_lines": 5, "strongest_line_cm-1": 263, "its_intensity_km_per_mol": 2264, "total_intensity_km_per_mol": 5182, "highest_polar_longitudinal_frequency_cm-1": 494, "lines": [{"frequency_cm-1": 87, "symmetry": "T1u", "relative_intensity": 75, "raman_active": false, "kinetic_energy": "O 64%, Ca 36%", "motion": "stretches Ca–O"}, {"frequency_cm-1": 127, "symmetry": "T2u", "relative_intensity": null, "raman_active": false, "kinetic_energy": "Sr 94%"}, {"frequency_cm-1": 150, "symmetry": "T1u", "relative_intensity": 3, "raman_active": false, "kinetic_energy": "Sr 66%, Ca 20%"}, {"frequency_cm-1": 227, "symmetry": "T1u", "relative_intensity": 33, "raman_active": false, "kinetic_energy": "Sr 53%, Ca 23%, O 23%"}, {"frequency_cm-1": 263, "symmetry": "T1u", "relative_intensity": 100, "raman_active": false, "kinetic_energy": "O 89%", "motion": "stretches Sr–O"}, {"frequency_cm-1": 290, "symmetry": "T2u", "relative_intensity": null, "raman_active": false, "kinetic_energy": "O 94%", "motion": "stretches Sr–O"}, {"frequency_cm-1": 348, "symmetry": "T1u", "relative_intensity": 17, "raman_active": false, "kinetic_energy": "O 92%", "motion": "stretches Sr–O"}]}, "structure": {"cell": {"a": 5.082}, "sites": [["Sr", "3c", 0, 0.5, 0.5], ["Ca", "1a", 0, 0, 0], ["O", "1b", 0.5, 0.5, 0.5], ["O", "3d", 0.5, 0, 0]], "relaxed_in": "r²SCAN", "starting_structure": "a calculated one from the Materials Project"}, "ground_state": {"method": "r²SCAN", "program": "dft", "energy_above_hull_meV_per_atom": 37, "magnetic_order": "none"}, "notes_on_the_results": {"notes": ["By symmetry, the optical modes are 5T1u, seen in infrared spectra alone; and 2T2u, seen in neither.", "The Born charges, as means over directions and each element's atoms, are 2.41 for Sr, 2.35 for Ca and −2.40 for O. A flat surface's strongest phonon polariton, at which the permittivity is −1, lies at 452 cm⁻¹.", "The remaining notes are on the crystal's structure and ground state.", "Another structure of this formula, one from Alexandria in space group Cmmm, lies 11 meV per atom below the crystal."]}, "run_times": {"this_property": ["r²SCAN DFPT Γ-point phonons, permittivity and Born charges with their ground state (8 atoms, 5×5×5 k-mesh, further k-points of its own for the field's response): 19 s on 4 vCPUs (AMD EPYC 9R45)."]}}